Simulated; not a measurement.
{"formula": "Ba2SrF6", "space_group": "Immm", "property": "Bader charges", "method": {"name": "r²SCAN, with Bader's analysis of the density", "program": "our DFT code", "known_error": "In our tests on over 100 crystals, our DFT code's and VASP's mean charges of an element differed by 0.01 e in the median, and by about 0.3 e at most, in perchlorates, where our DFT code's match a calculation with all the electrons."}, "notes": ["A Bader charge is not an oxidation state: in a salt it's usually smaller, and in an alloy it also counts how the atoms share the space.", "Our own script averages the atoms' charges, and gives any maximum of the density on a bond between two like atoms of a non-metal or metalloid to those atoms.", "The remaining notes are on the crystal's structure and ground state.", "The gap of a halide in r²SCAN is typically 25 to 35% too narrow, by our tests."], "values": {"mean_charges_e": {"Ba": 1.71, "Sr": 1.73, "F": -0.86}, "mean_basin_volumes_Å3": {"Ba": 23.9, "Sr": 17.0, "F": 16.3}}, "structure": {"cell": {"a": 4.285, "b": 6.078, "c": 12.823}, "sites": [["Ba", "4i", 0, 0, 0.3352], ["Sr", "2a", 0, 0, 0], ["F", "4h", 0, 0.2662, 0.5], ["F", "8l", 0, 0.2416, 0.1601]], "relaxed_in": "r²SCAN", "starting_structure": "a calculated one from the Alexandria database"}, "ground_state": {"method": "r²SCAN", "program": "our DFT code", "energy_above_hull_meV_per_atom": 12, "magnetic_order": "none"}, "notes_on_the_results": {"notes": ["The basins leave out 3% of the cell, where the density is under 0.001 electrons per bohr³."]}, "run_times": {"this_property": ["Our DFT code, r²SCAN single point with Bader charges (9 atoms, 240 k-points): 9 s on 4 vCPUs (AMD EPYC)."]}}